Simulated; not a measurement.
{"formula": "Ba2Pd4Ga3Si", "space_group": "P-4m2", "property": "optical response and colour of a metal", "method": {"name": "r²SCAN", "program": "dft", "known_error": "In our tests on 21 metals, its reflectance near 633 nm missed the measured one by 4 percentage points in the median, but by 19 to 28 in copper, TiN and AuAl₂, and in an earlier test by 38 in VN."}, "notes": ["The spectrum is that of independent particles, without local fields or spin–orbit coupling. The free electrons' damping isn't calculated, but taken as 0.1 eV. The transitions between bands are smeared by 0.1 eV, and their lifetimes, which would smooth peaks and dips, are left out.", "A reflectance is a flat surface's at normal incidence, and the colour is that of its mirror reflection in daylight. They and ε are means over polarisations. The film is free-standing and has that mean ε, and the sunlight is AM1.5G. The sphere is far smaller than the wavelength, and a value for a range is a mean over photon energy.", "The lowest plasmon is taken as the first energy at which ε₁ rises through zero with an ε₂ under 2, or under 5 if that zero is sharp. The strongest peak of energy loss can lie far higher. Over 8 eV ε₁ often grazes zero, so the plasmon can be many eV wide, and another zero could have counted. Its energy hasn't been tested against measurement."], "values": {"unscreened_plasma_energy_of_free_electrons_eV": 4.21, "least_unscreened_plasma_energy_over_polarisations_eV": 2.48, "polarisation_of_plasmon_and_onset": "across c", "lowest_plasmon_eV": 11.35, "interband_onset_eV": null, "reflectance_percent": {"450 nm": 50, "550 nm": 66, "633 nm": 69, "650 nm": 70}, "permittivity_at_633_nm": {"ε1": -11, "ε2": 12}, "interband_ε2": {"0.5 eV": 83, "0.75 eV": 53, "1 eV": 43, "1.25 eV": 30, "1.5 eV": 21, "2 eV": 11, "3 eV": 5.6, "5 eV": 5.7}, "plasmonic_quality_−ε1/ε2_at_633_nm": 0.93, "colour_CIELAB": {"L*": 85, "a*": -4, "b*": 14, "C*": 15}, "sunlight_absorbed_by_an_opaque_piece_percent": 33, "daylight_through_a_10_nm_film_percent": 38, "width_of_hyperbolic_range_eV": 0.0, "absorption_of_a_small_sphere_in_water_um2_per_um3": {"400 to 700 nm": 32, "700 to 1350 nm": 4.4}, "mean_interband_ε2_from_800_to_2500_nm": 42}, "structure": {"cell": {"a": 4.488, "c": 10.42}, "sites": [["Ba", "2g", 0, 0.5, 0.2506], ["Pd", "1a", 0, 0, 0], ["Pd", "1b", 0.5, 0.5, 0], ["Pd", "2g", 0, 0.5, 0.6148], ["Ga", "1c", 0.5, 0.5, 0.5], ["Ga", "2g", 0, 0.5, 0.8822], ["Si", "1d", 0, 0, 0.5]], "relaxed_in": "r²SCAN", "starting_structure": "a calculated one from the Alexandria database"}, "ground_state": {"method": "r²SCAN", "program": "dft", "energy_above_hull_meV_per_atom": 69, "magnetic_order": "none"}, "notes_on_the_results": {"notes": ["The free electrons' plasma energy is 4.21 eV (4.8 across c and 2.5 along c). The plasmon is given for light polarised across c, where the crystal conducts best. That polarisation's ε₁ first rises through zero at 4.81 eV, but with an ε₂ of 4.6 that is too damped to count as a plasmon. With such a loss a zero counts only if its width is under a fifth of its energy, and this one's width is 4.70 eV. The lowest zero that is sharp, or has little loss, is the plasmon at 11.35 eV.", "For light polarised across c, the ε₂ of the transitions between bands is already over 1 at 0.3 eV, the lowest energy that is looked at, so no onset is given. A clear window, in which it stays under 1 just above the plasmon, is looked for only where the plasmon lies under 5 eV.", "At 633 nm, depending on the polarisation, it reflects 67% across c and 73% along c, a contrast of 6 points.", "Between 0.5 and 5 eV, a small sphere of it in water absorbs with its most prominent peak at 2.78 eV, where its cross-section for each volume is 57 μm² per μm³ and ε is −3.9 + 5.2i for the polarisation that absorbs most. By 5 eV that cross-section has risen further, to 68. The sphere's plasmon needs ε₁ near −3.5 and a small ε₂.", "From 2.93 eV to 4.80 eV, ε₁ is negative for one polarisation and positive for another, and that is the widest of several such stretches. But to count as hyperbolic it has to be larger in size than ε₂ in both, and no such range is 0.05 eV wide. Within that stretch it comes nearest at 3.42 eV, where ε is −1.6 + 5.5i across c and 1.5 + 5.0i along c."]}, "run_times": {"this_property": ["r²SCAN single point with independent-particle optics (10 atoms, 294 k-points, 147-point k-mesh for the optics, 161 bands, k·p interpolation between the k-points): 2.0 min on 4 vCPUs (AMD EPYC)."]}}